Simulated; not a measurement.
{"formula": "Sc4RuRh", "space_group": "P4/mmm", "property": "electric field gradients and quadrupole couplings", "method": {"name": "r²SCAN", "program": "dft", "known_error": "In our tests on 74 crystals, none a known magnet or with a U, 83 quadrupole couplings lay typically 10% from the measured ones, but small ones can be far off, and in four salts with nearly degenerate d orbitals Fe's Mössbauer splittings were mostly 1.6 to 3 times too large."}, "notes": ["The gradients are for atoms at rest. Vzz is the tensor's principal value of largest size. A coupling is the size of eQVzz/h, for the isotope's tabulated quadrupole moment Q (Stone, IAEA, INDC(NDS)-0833, 2021). A site's number counts its element's sites in the structure's order.", "The gradients are those of the magnetic state, whose order, uneven filling of the orbitals or slight distortion can give a site a gradient or an asymmetry that the structure's symmetry forbids. Where it makes a site's atoms differ, the largest is given. An NQR line leaves out the hyperfine field of that order, which would split it.", "The remaining notes are on the crystal's structure and ground state.", "r²SCAN can give a metal moments that are too large, or that the real one lacks, and can choose the wrong order."], "caution": "Some of these results are doubtful; see the notes after them.", "structure": {"cell": {"a": 3.229, "c": 11.452}, "sites": [["Sc", "2g", 0, 0, 0.363], ["Sc", "2h", 0.5, 0.5, 0.1325], ["Ru", "1a", 0, 0, 0], ["Rh", "1d", 0.5, 0.5, 0.5]], "relaxed_in": "r²SCAN", "starting_structure": "a calculated one from the Alexandria database"}, "values": {"sites": {"Sc1": {"Vzz_1e21_V_per_m2": 0.11, "asymmetry": 0.0, "Vzz_axis": "along c", "isotope": "45Sc", "quadrupole_coupling_size_MHz": 0.561, "highest_NQR_line_MHz": 0.12}, "Sc2": {"Vzz_1e21_V_per_m2": 0.89, "asymmetry": 0.0, "Vzz_axis": "along c (towards a neighbouring Sc)", "isotope": "45Sc", "quadrupole_coupling_size_MHz": 4.74, "highest_NQR_line_MHz": 1.02}, "Ru": {"Vzz_1e21_V_per_m2": 6.77, "asymmetry": 0.0, "isotope": "101Ru", "quadrupole_coupling_size_MHz": 75.3, "highest_NQR_line_MHz": 22.6}, "Rh": {"Vzz_1e21_V_per_m2": 1.54, "asymmetry": 0.0}}}, "ground_state": {"method": "r²SCAN", "program": "dft", "energy_above_hull_meV_per_atom": 52, "magnetic_order": "ferromagnetic", "kind_of_order_is_decided_in_this_method": false}, "notes_on_the_results": {"notes": ["At Sc1, a coarser mesh of k-points changes the gradient by 17%.", "At Ru and Rh, a coarser mesh of k-points may change the gradient by up to a quarter, or by 0.04 × 10²¹ V/m² where it is small.", "The remaining notes are on the crystal's structure and ground state.", "The magnetic order is undecided, since a rougher run with opposed spins, which are slight within the atomic spheres, ended near or below parallel spins and wasn't followed up."]}, "run_times": {"this_property": ["r²SCAN single point with electric field gradients, 2 runs (6 atoms, spin-polarised): 25 s (1,536 k-points) and 45 s (3,240 k-points) on 16 vCPUs."]}}